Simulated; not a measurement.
{"formula": "Na3Np2PuS6", "space_group": "C2/m", "property": "relaxed structure and formation energy", "method": {"name": "r²SCAN", "program": "dft", "known_error": "On compounds of Pa to Cm in our tests, with or without rVV10, it missed over 50 measured formation enthalpies by 0.07 to 0.08 eV per atom and 147 volumes by 2.2% on average."}, "notes": ["A learned potential took the relaxation's first steps, and DFT finished it. No distortion of lower symmetry was looked for, except any that an order of spins or orbitals brings, so the crystal may be unstable against one.", "The hull is built from a list of measured and predicted phases of these elements, in the same method. Most of those were relaxed by a learned potential and then loosely by DFT, which in a few left the potential's cell as it was.", "In our tests the cohesive energies of Th to Cm missed by up to 1 eV per atom.", "The density takes Pu's mass number as 244.", "A label such as Na1 counts that element's sites, in the structure's order.", "Our list of phases has no other structure of this formula, so none was compared.", "A partly filled 5f shell has several states in r²SCAN, and a calculation can end in one that is up to 0.1 eV per atom above the lowest, with another gap and another ranking of the magnetic orders.", "The moments on neptunium and plutonium are the spins alone, without the orbital moment, which opposes the spin and is usually as large or larger. The real moments on neptunium and plutonium, and their order, may be quite different, or they may vanish. With five 5f electrons plutonium's real moment is about 1 μB at most, and with six it is zero, so a larger spin here doesn't mean a larger real moment.", "Neptunium and plutonium have no stable isotopes, so this crystal is radioactive.", "r²SCAN can choose the wrong magnetic order, or give one to a crystal that really has none."], "caution": "Some of these results are doubtful; see the notes after them.", "values": {"formation_energy_eV_per_atom": -1.938, "energy_above_hull_meV_per_atom": 0, "cohesive_energy_eV_per_atom": 4.68, "band_gap_eV": 0.52, "gap_is_direct": false, "least_direct_gap_eV": 0.62, "density_g_per_cm3": 5.66, "volume_Å3_per_atom": 23.96, "magnetic_order": "ferromagnetic", "kind_of_order_is_decided_in_this_method": false, "net_moment_μB_per_formula_unit": 13.0, "dimensions_of_bonding": 3, "is_polar": false, "nearest_neighbours_Å": {"Np–S": 2.81, "Pu–S": 2.81, "Na–S": 2.95}, "neighbours": {"Na1": "6 S at 2.95 Å [NaS₆ octahedron]", "Na2": "6 S (4 at 2.95 and 2 at 2.96 Å) [NaS₆ octahedron]", "Np": "6 S (4 at 2.81 and 2 at 2.82 Å) [NpS₆ octahedron, angles 87 to 93°]", "Pu": "6 S (2 at 2.81 and 4 at 2.82 Å) [PuS₆ octahedron, angles 87 to 93°]", "S1": "1 Pu at 2.81 Å, 2 Np at 2.81 Å and 3 Na at 2.95 Å", "S2": "2 Np at 2.81 and 2.82 Å, 1 Pu at 2.82 Å and 3 Na (2 at 2.95 and 1 at 2.96 Å)"}, "lowest_mixture_of_other_formulas": [{"formula": "NaNpS2", "space_group": "R-3m", "share_of_atoms": 0.5, "formation_energy_eV_per_atom": -1.927, "structure_is_from": "OQMD"}, {"formula": "Na3NpPu2S6", "space_group": "C2/m", "share_of_atoms": 0.5, "formation_energy_eV_per_atom": -1.94, "structure_is_from": "Alexandria"}], "energy_above_that_mixture_meV_per_atom": -4}, "structure": {"cell": {"a": 7.096, "b": 12.257, "c": 7.016, "beta": 109.55}, "sites": [["Na", "2a", 0, 0, 0], ["Na", "4g", 0, 0.3339, 0], ["Np", "4h", 0, 0.1666, 0.5], ["Pu", "2d", 0, 0.5, 0.5], ["S", "4i", 0.2438, 0, 0.7315], ["S", "8j", 0.2448, 0.3336, 0.7325]], "relaxed_in": "r²SCAN", "before_relaxation": {"source": "a calculated one from the Alexandria database", "space_group": "C2/m", "cell": {"a": 7.007, "b": 12.137, "c": 7.039, "beta": 109.39}, "sites": [["Na", "2a", 0, 0, 0], ["Na", "4g", 0, 0.3335, 0], ["Np", "4h", 0, 0.1667, 0.5], ["Pu", "2d", 0, 0.5, 0.5], ["S", "4i", 0.2355, 0, 0.7279], ["S", "8j", 0.2459, 0.3298, 0.7269]]}}, "notes_on_the_results": {"notes": ["Through its 6 S, each Na shares edges with 6 Na, 4 Np and 2 Pu, and corners with 4 Np and 2 Pu. Through its 6 S, Np shares edges with 6 Na, 3 Np and 3 Pu, and corners with 6 Na. Through its 6 S, Pu shares edges with 6 Na and 6 Np, and corners with 6 Na.", "The formation energy is relative to bcc Na, α-Np, distorted δ-Pu (not its usual form, antiferromagnetic in r²SCAN, unlike the real metal) and orthorhombic S₈.", "The magnetic order is undecided, since the lowest states are too close to rank with confidence.", "The band gap is indirect, from Γ to a point near k = (0, 0.67, 0). Both edges of the gap belong to the majority spin. The least direct gap within one spin lies at the zone-boundary point k = (0.5, 0.5, 0). r²SCAN puts the filled 5f levels of neptunium and plutonium too high and the empty ones too low, so the real gap may be much wider than r²SCAN's. Here k is in the reciprocal axes of the conventional cell.", "Its bands and formation energy have no values with spin–orbit coupling, since the further runs for that didn't find the crystal's gap again, even without the coupling. In r²SCAN their gaps are 0.48 eV with it and 0.44 eV without it, on their own k-mesh."]}, "run_times": {"relaxation_and_ground_state": ["The learned potential PET-OMat, first guess at the structure, which DFT may not use (12 atoms): 11 s on 4 vCPUs (AMD EPYC).", "r²SCAN single point, 4 runs (12 atoms, spin-polarised): from 1.8 min to 12 min (both of those: 4×4×4 k-mesh, light settings) on 4 vCPUs (Intel Xeon), summing to 18 min.", "r²SCAN single point, 15 runs (spin-polarised): from 58 s (24 atoms, 32 k-points, light settings) to 12 min (48 atoms, 16 k-points, light settings) on 16 vCPUs (Intel Xeon), summing to 60 min.", "r²SCAN relaxation, with its SCF unconverged (12 atoms, 80 k-points, spin-polarised, 1 step): 3.0 min on 16 vCPUs (Intel Xeon).", "r²SCAN relaxation, 2 runs (spin-polarised): 2.5 min (24 atoms, 32 k-points, 2 steps) and 18 min (12 atoms, 80 k-points, 6 steps) on 16 vCPUs (Intel Xeon).", "r²SCAN single point with band energies, 2 runs (12 atoms, 160 k-points, spin-polarised): 5.4 min (bands at 148 k-points) and 6.1 min (bands at 75 k-points) on 16 vCPUs (Intel Xeon).", "r²SCAN single point with band energies (12 atoms, 36 k-points, bands at 16 k-points, spin-polarised): 4.6 min on 4 vCPUs (Intel Xeon).", "r²SCAN+SOC single point with band energies, 2 runs (12 atoms, 36 k-points): 2.9 min (bands at 16 k-points) and 13 min (with a search for the band edges over many further k-points) on 16 vCPUs (Intel Xeon).", "Together these used 31 vCPU-hours."]}}